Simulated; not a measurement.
{"material": "amorphous Y₃₇Hf₃₃Zr₃₀ oxide", "nominal_atomic_percent": {"Hf": 11.72, "O": 64.48, "Y": 13.14, "Zr": 10.66}, "how_its_cells_were_made": "The learned potential PET-MAD-S 1.6 cooled 6 melts of about 101 atoms (starting temperature 4300 to 4500 K) at 95 to 290 K/ps, with its pressure corrected to DFT's, to 45% of their starting temperature, and then to 300 K in a few ps. VASP, in r²SCAN+rVV10 without spin, then relaxed each glass's atoms and volume at 0 K. Springs kept the hot anions from pairing. So fast a quench leaves more disorder than a real glass has, and the composition may really crystallise or unmix.", "cell": "Number 1 of 6. One cell's values scatter about the glass's.", "atoms_in_the_cell": {"Hf": 12, "O": 67, "Y": 14, "Zr": 11}, "structure": {"method": "A learned potential's quench, last relaxed in r²SCAN+rVV10 by our DFT code.", "cubic_cell_side_angstrom": 11.095, "positions_angstrom": {"Hf": [[2.7, 10.35, 10.48], [10.43, 9.48, 8.57], [9.54, 1.09, 1.71], [6.23, 4.99, 9.4], [8.73, 1.07, 9.27], [5.14, 10.31, 6.17], [6.05, 5.65, 1.47], [8.66, 6.67, 2.99], [1.91, 4.16, 7.49], [2.67, 9.37, 4.13], [11.08, 0.19, 4.85], [0.25, 9.58, 1.87]], "O": [[4.66, 0.22, 0.06], [1.75, 4.59, 5.39], [8.28, 1.72, 0.23], [8.63, 1.77, 7.4], [9.58, 4.97, 2.13], [4.33, 6.43, 5.35], [7.34, 4.48, 11.09], [6.27, 0.6, 2.51], [3.82, 1.44, 3.33], [4.19, 8.94, 10.85], [1.91, 3.71, 9.43], [8.5, 1.31, 3.38], [1.43, 8.38, 0.92], [5.32, 7.62, 2.24], [3.21, 9.29, 6.12], [4.77, 9.9, 8.21], [4.98, 3.33, 10.09], [10.68, 0.4, 9.1], [3.87, 3.68, 7.08], [9.0, 3.97, 5.61], [6.96, 8.19, 9.54], [10.67, 2.56, 1.01], [10.02, 6.47, 4.43], [0.18, 7.77, 7.58], [4.98, 5.93, 10.84], [2.89, 7.54, 3.43], [7.72, 6.91, 1.05], [9.36, 10.22, 4.63], [1.93, 6.15, 10.85], [0.64, 9.18, 3.92], [4.3, 3.89, 4.33], [6.87, 0.13, 5.53], [0.0, 4.99, 7.81], [1.44, 2.71, 3.48], [1.99, 0.21, 4.9], [8.03, 5.79, 8.63], [10.3, 8.08, 10.07], [8.89, 8.66, 7.26], [7.15, 6.4, 5.81], [0.13, 0.41, 2.76], [5.86, 3.51, 1.84], [6.58, 2.85, 5.06], [5.46, 6.23, 8.0], [2.83, 10.24, 2.32], [2.38, 6.15, 8.1], [8.59, 10.14, 9.54], [9.55, 10.3, 1.09], [4.12, 0.91, 6.51], [2.79, 0.86, 9.27], [10.46, 2.01, 5.02], [5.06, 9.6, 4.16], [6.91, 9.74, 0.63], [1.52, 2.18, 7.06], [9.95, 7.96, 1.9], [5.9, 8.46, 6.39], [1.64, 9.52, 9.02], [0.07, 10.28, 6.65], [7.65, 8.43, 3.73], [6.54, 3.61, 7.94], [10.44, 5.37, 10.55], [9.73, 2.92, 9.57], [1.23, 5.41, 2.84], [6.56, 0.87, 9.35], [3.9, 5.34, 2.0], [1.2, 0.04, 0.48], [6.82, 5.81, 3.38], [2.47, 2.45, 0.71]], "Y": [[6.08, 1.88, 0.31], [3.85, 7.56, 7.42], [3.39, 7.35, 1.03], [2.81, 2.38, 5.2], [0.27, 6.37, 1.21], [10.94, 4.24, 4.19], [3.23, 4.32, 11.06], [9.11, 4.11, 7.78], [2.07, 11.05, 7.35], [5.06, 9.95, 1.84], [10.32, 8.25, 5.62], [0.86, 1.97, 10.13], [5.68, 4.65, 6.09], [4.76, 2.06, 8.32]], "Zr": [[0.58, 6.47, 9.07], [7.34, 7.42, 7.58], [5.88, 7.48, 4.4], [5.98, 9.95, 9.86], [2.07, 1.33, 2.24], [8.44, 2.09, 5.45], [5.53, 2.44, 3.44], [9.3, 3.99, 0.24], [7.54, 10.49, 3.85], [8.49, 8.56, 0.07], [2.97, 5.49, 3.85]]}}, "density": {"method": "The volume that VASP's r²SCAN+rVV10 gave after the learned potential's quench.", "known_error": "It was 4% from the measured density (root mean square) in 45 oxide glasses and dense films.", "g_per_cm3": 6.64}, "thermal_conductivity": {"method": "Calculated by the harmonic theory of Allen and Feldman, in r²SCAN+rVV10 without spin, by our plane-wave PAW DFT code. That relaxed the cell's atoms again at its volume, to 0.003 eV/Å, and found its force constants by perturbation theory, at 500 eV and Γ. They were interpolated to 4×4×4 wavevectors, with the long-ranged forces of the Born charges. A mode's diffusivity sums its couplings to the others by the heat flux, and we gave that sum's delta function a Gaussian's standard deviation of 1 meV, which is four spacings of the lower half of the modes. The modes have Bose–Einstein statistics, and the structure is frozen at every temperature. Anharmonicity, the long free paths of sound waves, any electrons' heat and a film's interfaces are left out.", "known_error": "It usually reads low, and it failed its check on films. For about 55 bulk oxide glasses at room temperature, it gave a median 0.8 of the measured value, and 0.65 to 1.1 for eight in ten. About a quarter of those were measured as diffusivities, which we multiplied by our own heat capacities. For 19 oxide and nitride films the median was 0.8 too, but that range was 0.5 to 1.6, and it predicted the changes between one laboratory's films no better than assuming none. In–Zn and In–Ga–Zn oxides read 0.45 to 0.75, and no oxide of Hf or Zr could be checked. Other temperatures are nearly unchecked, and the cold values can be much lower still, as Si₃N₄'s was at 100 K.", "at_300_k_w_per_m_k": 0.909, "along_x_y_and_z_at_300_k_w_per_m_k": [0.908, 0.888, 0.932], "by_temperature_w_per_m_k": {"100 K": 0.45, "150 K": 0.631, "200 K": 0.759, "250 K": 0.848, "300 K": 0.909, "400 K": 0.984, "500 K": 1.02, "600 K": 1.05}}, "dielectric_response": {"method": "Perturbation theory in r²SCAN+rVV10 by our DFT code, on a shifted 2×2×2 mesh, with the ions' part from the harmonic modes at Γ. One soft mode can dominate that part in a cell.", "known_error": "These weren't themselves checked against measurements. In 356 oxide cells both constants were a median 2% above those of a method in VASP, whose static constant erred by about 25% against measured oxides. That one was 1.6 to 1.8 times too high for five of nine films with much La or Zr, and only 0.4 to 0.6 of the four highest measured constants, those of Nb₂O₅, SrTa₂O₆, LaLuO₃ and a bismuth borate.", "electronic_dielectric_constant": 4.28, "static_dielectric_constant": 21.6, "mean_born_charges_e": {"Hf": 4.88, "O": -2.5, "Y": 3.86, "Zr": 5.0}}, "notes_on_the_results": {"remarks": ["1 of the 6 melts showed Bragg peaks at first, and ended amorphous only when cooled again, faster."]}, "run_times": ["r²SCAN+rVV10 relaxation, perturbation theory with a field and Allen–Feldman sums in our DFT code (104 atoms): 757 s on 16 vCPUs (AMD EPYC)."]}